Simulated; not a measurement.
{"formula": "Sr2NiO3Cl", "space_group": "P4/nmm", "property": "magnetic ground state among collinear orders", "method": {"name": "r²SCAN+U (U = 2.4 eV on Ni)", "program": "dft", "known_error": "On oxides and halides with a U in our tests, it told rightly whether a magnet has a net moment or is an antiferromagnet in 158 of 184, missed measured ordered moments by 0.3 μB on average, and gave an order to 10 of 11 that really have none. Its competing phases and elements may have used one too. Put on one zero, their energies agreed within 0.13 meV per atom in nine of ten, but about one magnetic run in fifty ended in another state."}, "notes": ["The moments are spins alone, and a site's is that within a sphere whose radius is about 0.4 of its atom's shortest bond.", "A label such as O1 counts that element's sites, in the structure's order.", "The polarisation is averaged over about 0.1 eV."], "caution": "Some of these results are doubtful; see the notes after them.", "structure": {"origin_choice": 2, "cell": {"a": 3.857, "c": 14.491}, "sites": [["Sr", "2c", 0.25, 0.25, 0.0949], ["Sr", "2c", 0.25, 0.25, 0.339], ["Ni", "2c", 0.25, 0.25, 0.7936], ["O", "2c", 0.25, 0.25, 0.9257], ["O", "4f", 0.75, 0.25, 0.2254], ["Cl", "2c", 0.25, 0.25, 0.5789]], "relaxed_in": "r²SCAN+U (U = 2.4 eV on Ni)", "starting_structure": "a calculated one from the Materials Project"}, "values": {"magnetic_order": "ferromagnetic", "kind_of_order_is_decided_in_this_method": false, "net_moment_μB_per_formula_unit": 1.0, "magnetisation_T": 0.11, "site_moments_μB": {"Ni": 1.2, "O1": -0.05, "O2": -0.12}, "spin_polarisation_at_fermi_level_percent": 100, "whole_band_gap_of_the_insulating_spin_eV": 2.22, "list_of_orders": [{"order": "parallel spins", "energy_meV_per_magnetic_atom": 0}, {"order": "spins opposed in none of the Ni–Ni pairs at 3.86 Å, none at 6.57 Å and all at 8.93 Å", "energy_meV_per_magnetic_atom": 0.1}, {"order": "spins opposed in none of the Ni–Ni pairs at 3.86 Å, all at 6.57 Å and none at 8.93 Å", "energy_meV_per_magnetic_atom": 22}, {"order": "spins opposed in none of the Ni–Ni pairs at 3.86 Å, all at 6.57 Å and all at 8.93 Å", "energy_meV_per_magnetic_atom": 22}, {"order": "spins opposed in all of the Ni–Ni pairs at 3.86 Å, half at 6.57 Å and half at 8.93 Å", "energy_meV_per_magnetic_atom": 182}]}, "ground_state": {"method": "r²SCAN+U", "program": "dft", "energy_above_hull_meV_per_atom": 17}, "notes_on_the_results": {"notes": ["By their coarse meshes of k-points, the list's energies can be several meV off.", "The magnetic order is undecided, since the lowest states are too close to rank with confidence. One of them has opposed spins and no net moment, and the values are for another. The pairs that O bridges at over 140° are Ni–O–Ni at 3.86 Å (164°).", "This is the lowest state found from eight collinear starts. The list's distances and energies, per Ni, are from rougher runs with fewer k-points, on the structure relaxed from parallel spins. With the full k-points, and relaxed only where that promised a gain, the best other state lies 0.1 meV per Ni higher. The list leaves out further states, from +55 up.", "The Ni ions lie on a symmetry axis and, by a rough count from the net moment, may have their d level partly filled, and no run started from a Jahn–Teller distortion that alternates from ion to ion. So r²SCAN+U could have missed a gap that needs such a distortion, or an order of the orbitals or charges.", "The electrons with a U may settle in several states, and this is the lowest that a search found in this cell.", "It is a half-metal, with its gap in the minority spin.", "The crystal comes out as a metal with its U, which suits insulators: a U favours moments, and an order of charges or orbitals that would open a gap can be missed."]}}